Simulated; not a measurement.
{"formula": "Ca6Al7O16", "space_group": "I-43d", "property": "core-level shift in X-ray photoemission", "of": {"line": "O 1s", "reference": "IrO₂, in space group 136"}, "method": {"name": "r²SCAN without spin–orbit coupling, with a core electron lifted to the Fermi level on one atom in a supercell of 58 atoms, and the valence electrons relaxed (ΔSCF). Our own script subtracts the reference crystal's result", "program": "VASP 6.6.1", "known_error": "In our tests on 43 lines of metals it missed the measured shifts by 0.3 eV on average, and Pd's and Pt's in intermetallics were about 0.6 too high."}, "notes": ["The sites of O are numbered as the structure lists them, and a value without a site is the mean over its atoms.", "A positive shift is a higher binding energy than the reference's. The initial-state part is from the level's depth in the ground state, and the screening part is positive where the hole is screened less well than in the reference. Satellites, vibrations and surfaces are left out.", "The level's depth is from the crystal's own cell, and the screening part from two runs of the supercell with the same settings, with the hole and without. There the hole's atom is a species of its own, and the others may have softer PAW files.", "The reference was calculated at its measured structure."], "values": {"binding_energy_from_the_fermi_level_eV": 532.05, "binding_energy_shift_eV": 2.05, "initial_state_part_eV": 0.49, "screening_part_eV": 1.56, "binding_energy_from_the_fermi_level_by_site_eV": {"O1": 531.25, "O2": 532.32}, "binding_energy_shift_by_site_eV": {"O1": 1.25, "O2": 2.32}, "initial_state_part_by_site_eV": {"O1": 0.08, "O2": 0.63}, "screening_part_by_site_eV": {"O1": 1.18, "O2": 1.69}, "counted_from": "the Fermi level", "reference_counted_from": "the Fermi level"}, "structure": {"cell": {"a": 11.996}, "sites": [["Ca", "24d", 0.1119, 0, 0.25], ["Al", "12a", 0.375, 0, 0.25], ["Al", "16c", 0.233, 0.233, 0.233], ["O", "16c", 0.0661, 0.0661, 0.0661], ["O", "48e", 0.0353, 0.0558, 0.65]], "relaxed_in": "r²SCAN", "starting_structure": "a calculated one from the Materials Project"}, "ground_state": {"method": "r²SCAN", "program": "our DFT code", "energy_above_hull_meV_per_atom": 0, "magnetic_order": "none"}, "notes_on_the_results": {"notes": ["The remaining notes are on the crystal's structure and ground state.", "The ground state's Fermi level lies about 0.9 eV above a gap of about 4.0 eV, with 2 electrons between them for every 58 atoms."]}, "run_times": {"this_property": ["VASP, r²SCAN ground state with its core levels, 2 runs: 61 s (6 atoms, 1,408 k-points) and 12 min (58 atoms, 5×5×5 k-mesh) on 16 vCPUs (AMD EPYC).", "VASP, r²SCAN ΔSCF core-level binding energy from a ground state and a core-hole run, 3 runs: from 7.1 min (58 atoms, 3×3×3 k-mesh) to 15 min (48 atoms, 75 k-points) on 16 vCPUs, summing to 33 min.", "Together these used 12 vCPU-hours.", "Its runs, timed or not, include those on its reference."]}}